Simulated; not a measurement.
{"formula": "Zn2SnGeN4", "space_group": "I-4", "property": "lattice thermal conductivity", "of": {"temperature_K": 300}, "method": {"name": "the phonons' Boltzmann equation with three-phonon, four-phonon and isotope scattering, and wave-like tunnelling between branches, on forces from r²SCAN", "program": "The DFT code, phono3py 4.13 and FourPhonon 1.3, with our own scripts for the force constants", "known_error": "In our test of r²SCAN near 300 K on 44 crystals that are bonded in three dimensions, it lay typically 13% above single crystals' measured values and 50% above polycrystals', and one in ten was off by a factor of 2."}, "notes": ["Sn and Ge are ordered here on sites with like surroundings, over which a real sample may mix them at random. The conductivity is the ordered model's. Scattering by disorder is left out, so the disordered alloy's may be several times lower, above all where it mixes unlike masses.", "The conductivity is a mean over directions, for the perfect lattice as it is at 0 K, whether or not that survives to this temperature.", "The force constants were fitted to the forces in 178 randomly displaced supercells, with Born charges found by perturbation theory with r²SCAN.", "The strongest bonds set the cubic forces' share, which says little of a loosely held atom.", "The carriers' medians are weighted by the heat that each mode carries, and that of the free path needn't be the product of the other two. These medians follow whichever modes still carry the heat, so more scattering can raise them.", "Branches are counted from the lowest at each wavevector.", "The phonons' mesh has 1,210 wavevectors, and a listed mode's share of the heat is that of all its equivalent wavevectors together. The modes nearest Γ also stand for the longer waves that the mesh misses, so their shares, and those of the lowest frequencies, depend on the mesh.", "The grains' walls are taken to scatter every phonon. The values by axis within one grain have the bulk crystal's tunnelling.", "An element's sites are numbered in the order in which the structure lists them.", "Wavevectors q are in the reciprocal axes of the conventional cell.", "The values leave out spin–orbit coupling.", "The remaining notes are on the crystal's structure and ground state.", "The gap in r²SCAN is typically 20 to 30% too narrow, by our tests."], "values": {"conductivity_W_per_m_K": 46, "conductivity_by_axis_W_per_m_K": {"a": 45, "b": 45, "c": 47}, "isotopically_pure_conductivity_W_per_m_K": 49, "conductivity_in_100_nm_grains_W_per_m_K": 15, "conductivity_by_axis_within_one_100_nm_grain_W_per_m_K": {"a": 15, "b": 15, "c": 14}, "frequency_below_which_heat_is_carried_in_100_nm_grains_cm-1": {"50%": 98, "90%": 191}, "percent_of_heat_by_the_lowest_three_branches_in_100_nm_grains": 75, "lattice_thermal_diffusivity_mm2_per_s": 19, "isochoric_heat_capacity_MJ_per_m3_K": 2.46, "heat_carriers": {"median_free_path_nm": 270, "median_speed_km_per_s": 3.7, "median_lifetime_ps": 70, "percent_of_heat_capacity_that_carries_half_the_heat": 0.89}, "frequency_below_which_heat_is_carried_cm-1": {"50%": 70, "90%": 132}, "percent_of_heat_by_frequency_cm-1": {"0 to 40": 21, "40 to 60": 16, "60 to 80": 23, "80 to 100": 18, "100 to 120": 9, "120 to 140": 4, "140 to 160": 2, "160 to 180": 2, "over 180": 4}, "percent_of_heat_by_branch": {"1": 34, "2": 30, "3": 27, "4": 1, "5": 1, "6": 1, "7 to 24": 6}, "modes_that_carry_the_most_heat": [{"branch": 3, "at": "q = (1/11, 0, 0)", "equivalent_wavevectors": 4, "frequency_cm-1": 39, "speed_km_per_s": 6.0, "lifetime_ps": 290, "percent_of_heat": 5.4}, {"branch": 3, "at": "q = (1/11, 0, 1/5)", "equivalent_wavevectors": 8, "frequency_cm-1": 66, "speed_km_per_s": 6.6, "lifetime_ps": 120, "percent_of_heat": 5.1}, {"branch": 2, "at": "q = (1/11, 0, 0)", "equivalent_wavevectors": 4, "frequency_cm-1": 28, "speed_km_per_s": 4.1, "lifetime_ps": 420, "percent_of_heat": 3.7}, {"branch": 3, "at": "q = (0, 0, 1/5)", "equivalent_wavevectors": 2, "frequency_cm-1": 46, "speed_km_per_s": 6.2, "lifetime_ps": 220, "percent_of_heat": 2.6}, {"branch": 1, "at": "q = (1/11, 0, 0)", "equivalent_wavevectors": 4, "frequency_cm-1": 25, "speed_km_per_s": 4.0, "lifetime_ps": 290, "percent_of_heat": 2.5}, {"branch": 3, "at": "q = (1/11, 1/11, 0)", "equivalent_wavevectors": 4, "frequency_cm-1": 61, "speed_km_per_s": 6.5, "lifetime_ps": 120, "percent_of_heat": 2.3}, {"branch": 3, "at": "q = (1/11, 1/11, 1/5)", "equivalent_wavevectors": 8, "frequency_cm-1": 85, "speed_km_per_s": 6.8, "lifetime_ps": 52, "percent_of_heat": 2.1}, {"branch": 1, "at": "q = (0, 0, 1/5)", "equivalent_wavevectors": 2, "frequency_cm-1": 28, "speed_km_per_s": 3.9, "lifetime_ps": 400, "percent_of_heat": 1.9}], "heat_capacity_weighted_anharmonic_linewidth_percent_of_frequency": 0.62, "cubic_forces_at_classical_thermal_displacements_percent_of_harmonic": 15, "four_phonon_percent_of_heat_carrying_phonons_scattering": 4, "tunnelling_percent_of_conductivity": 0}, "structure": {"cell": {"a": 4.647, "c": 9.166}, "sites": [["Zn", "2a", 0, 0, 0], ["Zn", "2c", 0, 0.5, 0.25], ["Sn", "2b", 0, 0, 0.5], ["Ge", "2d", 0, 0.5, 0.75], ["N", "8g", 0.2306, 0.2647, 0.8673]], "relaxed_in": "r²SCAN", "starting_structure": "a calculated one from the Open Quantum Materials Database"}, "ground_state": {"method": "r²SCAN", "program": "dft", "energy_above_hull_meV_per_atom": 15, "magnetic_order": "none"}, "notes_on_the_results": {"notes": ["The conductivity would be 4% higher without four-phonon scattering, and unchanged in the relaxation-time approximation.", "Our own correction for the longest sound waves, which phono3py's mesh samples poorly, gives 14% of the conductivity.", "By the fitted force constants, the lowest optical mode at Γ is 155 cm⁻¹, moving the atoms mostly perpendicular to c, with 70% of its kinetic energy on Zn (50% on Zn2 and 21% on Zn1) and 18% on Sn; and the lowest mode of the waves that double the cell, at q = (1/2, 1/2, 0), is 101 cm⁻¹, with 61% of its kinetic energy on Sn and 26% on Zn (14% on Zn2 and 12% on Zn1).", "A separate calculation of its harmonic spectrum, by frozen waves, found no imaginary mode at its own wavevectors."]}, "run_times": {"this_property": ["Drawing of randomly displaced supercells: 1 s on 4 vCPUs (Intel Xeon).", "r²SCAN single point, 170 runs: from 10 s (24 atoms, 16 k-points) to 26 s (40 atoms, 12 k-points) on 4 vCPUs (AMD EPYC), summing to 50 min.", "r²SCAN single point, 12 runs: from 8 s (40 atoms, 16 k-points) to 18 s (40 atoms, 36 k-points) on 16 vCPUs (AMD EPYC), summing to 2.5 min.", "r²SCAN DFPT permittivity and Born charges with their ground state (8 atoms, 245 k-points, further k-points of its own for the field's response): 26 s on 16 vCPUs (AMD EPYC).", "phono3py and FourPhonon, phonon Boltzmann transport with three-phonon scattering and randomly sampled four-phonon processes, after a fit of force constants to given forces (8 atoms, 1,210 three-phonon q-points): 2.6 min on 16 vCPUs (Intel Xeon).", "Together these used 4.8 vCPU-hours."]}}